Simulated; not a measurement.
{"property": "XPS core-level shifts at a defect", "host": "rock-salt MgO", "formula": "MgO", "space_group": "Fm-3m", "defect": "Cd on a site of Mg", "symbol": "Cd_Mg(0)", "charge": 0, "series": ["Core-level shifts of the host's atoms around a guest on a site of Mg in rock-salt MgO"], "method": "Every value is calculated by DFT, and not measured, in the plane-wave PAW program VASP 6.6.1. The cell has 160 sites, on a lattice from r²SCAN in our DFT code, with one mean-value k-point, a cutoff of 410 eV and the PAW files Cd, Mg_GW and O. The start is the lowest state of this charge in an earlier search of many sites, shapes and spins, in r²SCAN and HSE06. Its relaxation is in the meta-GGA r²SCAN, as a closed shell. That state's bonds, charges and core levels are used to choose at most three atoms, within 5.5 Å of the defect. On that structure, r²SCAN, the screened hybrid HSE06 and the GGA PBEsol give each one's binding energy as the difference of two total energies (ΔSCF), without and with a whole core hole. Its electron leaves the cell, the valence electrons relax, and the atoms and the other core electrons are held. The hole has no spin, and there is no spin–orbit coupling. Such an energy holds a constant of the PAW file, so only its shift is given, from a reference in the same supercell. Our own code aligns each cell with the perfect one by its far atoms' core levels, and takes out the potential of a charged defect's images, as Kumagai and Oba's point charges (Phys. Rev. B 89, 195205) in the crystal's calculated static permittivity. Bader charges are from critic2, with the smooth valence density summed in the whole density's basins, so they can differ from all-electron ones. The warm-ups start from neutral atoms' density, which in a charged cell draws a harmless warning from VASP's mixer (BRMIX).", "definitions": "A positive shift is to a higher binding energy. It's that between two peaks of one sample, with one Fermi level, in the limit of few defects. A defect that moves the Fermi level also moves all the peaks together, which isn't counted. A charged defect's own potential is counted, with no screening by free carriers or by a nearby defect of the other sign. The initial-state part is from the Kohn–Sham core level in the ground state, and the screening part is the rest, which is negative where the electrons screen the hole better than at the reference. The final state is the one that an SCF with a closed shell reached, and there are no satellites, widths or intensities. Few atoms lie beside a dilute defect, so a shift doesn't show that its peak could be seen. A small v is a vacancy.", "lab_check": "This method missed its lab check, whose mark was a mean miss of 25%. On 36 shifts of a host's atom with one or two known bonds changed, r²SCAN's mean miss was 0.63 eV, or 56% of the measured shifts' mean size (59% in HSE06 and 52% in PBEsol). Of the 34 that were measured at 0.3 eV or more, it gave 33 the right sign and 1 almost no shift, but it gave the smaller shift of Si–H in silicon the wrong sign. All are lines of O, C, Si, Ge or As, so no metal's line was checked, and none was measured at a lone defect in a bulk crystal. They are of the same bond at a surface, at an interface or in a film, where its strain, screening and charge differ. Our shift was too large in 13 of the 14 where our defect was charged (mostly O–H), and too small in 15 of the 22 where it was neutral. On 6 shifts between two forms of a guest, mostly in heavily doped or implanted samples, r²SCAN's mean miss was 2.55 eV (89%), with every sign right. Most of that miss is from two shifts in SiO₂ between forms of opposite charge, which it made about 2.5 times too large.", "known_error": "In our tests in r²SCAN, a cell about twice as large moved 35 shifts at 16 charged defects by a mean 0.02 eV (1.5% of their mean size) and at most 0.08, and 12 shifts at 6 neutral ones by a mean 0.04 eV (6%) and at most 0.15, at a deep defect in silicon. A cutoff of 600 eV with harder PAW files for the light elements moved 20 shifts by a mean 0.01 eV (0.7%). Like atoms' core levels in the perfect cells differ by up to 0.04 eV, and mostly by under 0.01, so a shift of under 0.1 eV means little. Searching 47 defects again, with three times the random moves, found a state that was over 0.1 eV lower at 5 of their 154 stable charges (3%), all in oxides.", "notes": ["Cd's own line isn't given, as this defect is the reference for Cd's other forms in this crystal.", "In our test on one pair of gas molecules, the frozen core of this PAW file for Mg made the Mg 2p shift 13% larger than all-electron ΔSCF's in PySCF."], "lines": [{"line": "O 1s", "atom": "O2", "which": "the O whose bonds the defect changes most, or one of several such, which is on or near a site of its own, 2.2 Å from the nearest part of the defect", "neighbours_in_r²SCAN": "5 Mg at 2.01 to 2.13 Å and 1 Cd at 2.23 Å", "Bader_charge_in_r²SCAN_e": -1.59, "against": "the line of O in the perfect crystal", "shift_eV": {"r²SCAN": -0.13, "HSE06": -0.1, "PBEsol": -0.12}, "agreement_between_methods": "The three methods don't settle the sign, as at least one is within 0.1 eV of zero. They span 0.03 eV, or 26% of their mean size.", "parts_in_r²SCAN_eV": {"initial_state": 0.12, "screening": -0.25}, "alignment_and_images_included_in_r²SCAN_eV": 0.02, "reference_sites_in_r²SCAN": [{"neighbours": "6 Mg at 2.10 Å", "Bader_charge_e": -1.67}]}, {"line": "Mg 2p", "atom": "Mg18", "which": "of the Mg at and around the defect, the one with the largest initial-state shift, which is on or near a site of its own, 4.2 Å from the nearest part of the defect", "neighbours_in_r²SCAN": "6 O at 2.01 to 2.11 Å", "Bader_charge_in_r²SCAN_e": 1.67, "against": "the line of Mg in the perfect crystal", "shift_eV": {"r²SCAN": -0.17, "HSE06": -0.17, "PBEsol": -0.16}, "agreement_between_methods": "The three methods agree on the sign. They span 0.01 eV, or 6% of their mean size.", "parts_in_r²SCAN_eV": {"initial_state": -0.14, "screening": -0.03}, "alignment_and_images_included_in_r²SCAN_eV": 0.02, "reference_sites_in_r²SCAN": [{"neighbours": "6 O at 2.10 Å", "Bader_charge_e": 1.67}]}], "structure_in_r²SCAN": {"shape": "One Cd lies on a 6-fold site of Mg, with 6 O at 2.23 Å.", "largest_force_eV_per_Å": 0.02, "nearest_and_most_shifted_atoms": {"columns": "atom, x, y and z (Å from the defect's middle), Bader charge (e), and initial-state shift (eV; Mg 2p and O 1s) from its own site in the perfect crystal, or for one of the defect's own atoms from its reference", "rows": ["Cd1 0.000 0.000 0.000 +1.18 –", "O2 0.000 0.000 -2.231 -1.59 +0.12", "O3 2.231 0.000 0.001 -1.59 +0.12", "O4 0.000 -2.231 0.000 -1.59 +0.12", "O5 0.000 2.232 0.000 -1.59 +0.12", "O6 0.000 0.000 2.232 -1.59 +0.12", "O7 -2.231 0.000 0.000 -1.59 +0.12", "Mg8 2.123 0.000 -2.121 +1.67 +0.09", "Mg9 -2.121 0.000 -2.123 +1.67 +0.09", "Mg10 2.121 0.000 2.123 +1.67 +0.09", "Mg11 -2.123 0.000 2.121 +1.67 +0.09", "Mg12 0.000 2.122 -2.122 +1.67 +0.09", "Mg13 2.122 -2.122 0.001 +1.67 +0.09", "Mg14 0.000 -2.122 -2.122 +1.67 +0.09", "Mg15 -2.122 2.122 0.000 +1.67 +0.09", "Mg16 2.122 2.122 0.001 +1.67 +0.09", "Mg17 4.239 0.000 0.003 +1.67 -0.14", "Mg18 0.002 0.000 -4.239 +1.67 -0.14", "Mg19 -4.239 0.000 -0.002 +1.67 -0.14", "Mg20 -0.002 0.000 4.239 +1.67 -0.14", "Mg21 0.000 4.240 0.000 +1.67 -0.13", "Mg22 0.000 -4.239 0.000 +1.67 -0.13"]}, "primitive_cell_Å": ["2.1019 -2.1019 0.0000", "-2.1019 0.0000 -2.1019", "2.1019 2.1019 0.0000"], "supercell_matrix": [[1, 4, 5], [-1, -2, 3], [3, -2, -1]], "nearest_image_Å": 12.6}, "run_times": ["r²SCAN relaxation in VASP, with core levels and a triplet's single point (160 atoms): 694 s on 16 vCPUs (AMD EPYC).", "r²SCAN relaxation of the perfect cell in VASP, with core levels and Bader charges (160 atoms): 262 s on 16 vCPUs (AMD EPYC).", "r²SCAN single point in VASP, and its Bader charges in critic2, 2 runs (160 atoms): 176 to 300 s each on 16 vCPUs (AMD EPYC).", "r²SCAN single points without a core hole and with each, in VASP, from a semilocal warm-up, 3 runs (160 atoms): 244 to 286 s each on 16 vCPUs (AMD EPYC).", "HSE06 single point without a core hole, in VASP, from a semilocal warm-up, 2 runs (160 atoms): 462 to 814 s each on 16 vCPUs (AMD EPYC).", "HSE06 single point with a core hole, in VASP, from a semilocal warm-up, 4 runs (160 atoms): 546 to 730 s each on 16 vCPUs (AMD EPYC, Intel Xeon).", "PBEsol single points without a core hole and with each, in VASP, from a semilocal warm-up, 3 runs (160 atoms): 115 to 212 s each on 16 vCPUs (AMD EPYC).", "PBEsol single point without a core hole, in VASP, from a semilocal warm-up (160 atoms): 59 s on 16 vCPUs (AMD EPYC)."]}